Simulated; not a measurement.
{"series": "Be in the voids of amorphous Ti–Si–N with 43 to 50% N", "what_changes": "the share of Si", "about": "These values are gathered from the members' own records, and the series may have further members that aren't given here. A pair of members is compared in the methods that have both. The methods disagree on it if two put it in opposite orders, each by more than any stated margin, and it's otherwise too close to tell if one is within that margin. Signs are counted likewise. A percentage is null where the mean size is within the margin. Agreement between methods doesn't show that they're right.", "quantities": [{"quantity": "the mean solution energy of an extra atom that was put into a void, against its element, in eV", "methods_and_checks": ["Plane-wave PAW DFT, on paths that a learned potential proposed, in cells of 100 to 120 atoms that learned potentials quenched. The other methods are single points on them, and PBEsol's and RPBE's are scaled to their own volumes. This missed its check. It rests on three loose measurements of Cu's activation energy, with a mark of 25% on average. The last probably includes the energy of solution, and our mean top over the element is 58% under it. We found no value that we could use for amorphous Ta–N, Ta–Si–N, Ti–Si–N, W–N or a carbide. In 32 scored cases in metallic glasses the same barrier was on average 53% off, and too low in all. So these single hops' barriers and rates shouldn't be taken for those of long-range diffusion. No solution energy was checked. Sites differ, so in nitrides and carbides a case's mean solution energy has a standard error of about 0.24 eV (34% of its typical size), and its mean barrier one of 0.23 eV (18%). In other hosts those are 0.16 eV (26%) and 0.18 eV (16%)."], "members": [{"member": "amorphous TiN", "r²SCAN": -0.22, "PBEsol": -0.48, "RPBE": -0.17}, {"member": "amorphous Ti₄₂Si₈N₅₀", "r²SCAN": -0.54, "PBEsol": -0.72, "RPBE": -0.44}, {"member": "amorphous Ti₃₅Si₂₂N₄₃"}]}, {"quantity": "the mean barrier of the lowest single hop that was found from where it came to rest, in eV", "methods_and_checks": ["Plane-wave PAW DFT, on paths that a learned potential proposed, in cells of 100 to 120 atoms that learned potentials quenched. The other methods are single points on them, and PBEsol's and RPBE's are scaled to their own volumes. This missed its check. It rests on three loose measurements of Cu's activation energy, with a mark of 25% on average. The last probably includes the energy of solution, and our mean top over the element is 58% under it. We found no value that we could use for amorphous Ta–N, Ta–Si–N, Ti–Si–N, W–N or a carbide. In 32 scored cases in metallic glasses the same barrier was on average 53% off, and too low in all. So these single hops' barriers and rates shouldn't be taken for those of long-range diffusion. No solution energy was checked. Sites differ, so in nitrides and carbides a case's mean solution energy has a standard error of about 0.24 eV (34% of its typical size), and its mean barrier one of 0.23 eV (18%). In other hosts those are 0.16 eV (26%) and 0.18 eV (16%)."], "members": [{"member": "amorphous TiN", "r²SCAN": 1.2, "PBEsol": 1.12, "RPBE": 1.06}, {"member": "amorphous Ti₄₂Si₈N₅₀", "r²SCAN": 0.98, "PBEsol": 0.88, "RPBE": 0.93}, {"member": "amorphous Ti₃₅Si₂₂N₄₃"}]}, {"quantity": "the mean energy at that hop's top, against the guest's element, in eV", "methods_and_checks": ["Plane-wave PAW DFT, on paths that a learned potential proposed, in cells of 100 to 120 atoms that learned potentials quenched. The other methods are single points on them, and PBEsol's and RPBE's are scaled to their own volumes. This missed its check. It rests on three loose measurements of Cu's activation energy, with a mark of 25% on average. The last probably includes the energy of solution, and our mean top over the element is 58% under it. We found no value that we could use for amorphous Ta–N, Ta–Si–N, Ti–Si–N, W–N or a carbide. In 32 scored cases in metallic glasses the same barrier was on average 53% off, and too low in all. So these single hops' barriers and rates shouldn't be taken for those of long-range diffusion. No solution energy was checked. Sites differ, so in nitrides and carbides a case's mean solution energy has a standard error of about 0.24 eV (34% of its typical size), and its mean barrier one of 0.23 eV (18%). In other hosts those are 0.16 eV (26%) and 0.18 eV (16%)."], "members": [{"member": "amorphous TiN", "r²SCAN": 0.98, "PBEsol": 0.64, "RPBE": 0.9}, {"member": "amorphous Ti₄₂Si₈N₅₀", "r²SCAN": 0.44, "PBEsol": 0.16, "RPBE": 0.49}, {"member": "amorphous Ti₃₅Si₂₂N₄₃"}]}]}